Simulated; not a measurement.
{"formula": "Ti2MnCu", "space_group": "Fm-3m", "property": "Bader charges", "method": {"name": "r²SCAN, with Bader's analysis of the density", "program": "our DFT code", "known_error": "In our tests on over 100 crystals, our DFT code's and VASP's mean charges of an element differed by 0.01 e in the median, and by about 0.3 e at most, in perchlorates, where our DFT code's match a calculation with all the electrons."}, "notes": ["A Bader charge is not an oxidation state: in a salt it's usually smaller, and in an alloy it also counts how the atoms share the space.", "Our own script averages the atoms' charges, and gives any maximum of the density on a bond between two like atoms of a non-metal or metalloid to those atoms.", "Electrons between the atoms, as in an electride, count as an atom's unless the density has a maximum there."], "values": {"mean_charges_e": {"Ti": 1.22, "Mn": -1.26, "Cu": -1.19}, "mean_basin_volumes_Å3": {"Ti": 10.3, "Mn": 17.5, "Cu": 16.1}}, "structure": {"cell": {"a": 6.007}, "sites": [["Ti", "8c", 0.25, 0.25, 0.25], ["Mn", "4a", 0, 0, 0], ["Cu", "4b", 0.5, 0.5, 0.5]], "relaxed_in": "r²SCAN", "starting_structure": "a calculated one from the Alexandria database"}, "ground_state": {"method": "r²SCAN", "program": "our DFT code", "energy_above_hull_meV_per_atom": 73, "magnetic_order": "none"}, "notes_on_the_results": {"notes": ["The remaining notes are on the crystal's structure and ground state.", "Another structure of this formula, one from OQMD in space group P4/mmm, lies 58 meV per atom below the crystal."]}, "run_times": {"this_property": ["Our DFT code, r²SCAN single point with Bader charges (4 atoms, 16×16×16 k-mesh): 18 s on 4 vCPUs (Intel Xeon)."]}}